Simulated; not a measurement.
{"formula": "ZrFe2Pd8", "space_group": "C2/m", "property": "plasma frequency and Fermi velocity", "method": {"name": "r²SCAN", "program": "The DFT code and BoltzTraP2 26.3.1", "known_error": "In our tests on 28 metals, its plasma frequencies missed the measured ones by 13% in the median and were mostly too high, most of all in the magnets Fe and FeSn, at 1.7 and 2.6 times the measured."}, "notes": ["BoltzTraP2 interpolated the bands from 947 irreducible k-points. The sums over the Fermi surface are at 300 K, without spin–orbit coupling. The plasma frequency is Drude's, unscreened. All electrons are taken to have one mean free path λ, which isn't calculated. Correlations that make electrons heavier are left out.", "These are the figures of the magnetic order that is given, and can change much with that order.", "The remaining notes are on the crystal's structure and ground state.", "r²SCAN puts the magnetic metals Cr, Fe and Co too low in energy beside many of their compounds, so one that has been made can seem unstable, most of all where that element is among its competing phases.", "r²SCAN can give a metal moments that are too large, or that the real one lacks, and can choose the wrong order."], "values": {"plasma_frequency_eV": 3.0, "rms_fermi_velocity_1e5_m_per_s": 3.09, "resistivity_times_mean_free_path_1e-16_ohm_m2": 20.2, "lowest_plasma_frequency_eV": 2.82, "highest_plasma_frequency_eV": 3.33, "resistivity_times_mean_free_path_along_best_axis_1e-16_ohm_m2": 18.1, "resistivity_times_mean_free_path_along_worst_axis_1e-16_ohm_m2": 23.9, "spin_polarisation_of_current_percent": 29}, "structure": {"cell": {"a": 13.881, "b": 3.988, "c": 6.28, "beta": 108.01}, "sites": [["Zr", "2a", 0, 0, 0], ["Fe", "4i", 0.2778, 0, 0.349], ["Pd", "4i", 0.1044, 0, 0.463], ["Pd", "4i", 0.1822, 0, 0.9211], ["Pd", "4i", 0.3544, 0, 0.7976], ["Pd", "4i", 0.456, 0, 0.2734]], "relaxed_in": "r²SCAN", "starting_structure": "a calculated one from the Alexandria database"}, "ground_state": {"method": "r²SCAN", "program": "dft", "energy_above_hull_meV_per_atom": 44, "magnetic_order": "ferromagnetic"}, "notes_on_the_results": {"notes": ["The plasma frequency is 3.33 eV at 6° from the normal to the bc plane, 2.83 at 6° from c and 2.82 along b, with a root mean square of 3.00.", "The resistivity times λ is 18.1 × 10⁻¹⁶ Ω m² at 2° from a, 19.4 along b and 23.9 at 2° from the normal to the ab plane, with a harmonic mean of 20.2.", "The mean plasma frequency is 2.42 eV for the majority spin and 1.78 eV for the minority spin, which add in squares. In these sums the two spins have 0.23 and 0.31 states per eV and atom, with root-mean-square velocities of 3.80 and 2.43 × 10⁵ m/s. With one relaxation time, the current's spin polarisation is 29%, in favour of the majority spin."]}, "run_times": {"this_property": ["r²SCAN single point with band energies, 7 runs (11 atoms, 640 k-points, spin-polarised): from 28 s to 72 s (both of those: bands at 316 k-points) on 16 vCPUs, summing to 4.9 min.", "BoltzTraP2, band interpolation and Boltzmann transport, 3 runs (11 atoms): from 8 s (12 bands, 128 irreducible k-points) to 18 s (13 bands, 947 irreducible k-points) on 4 vCPUs (AMD EPYC), summing to 34 s.", "Together these used 81 vCPU-minutes."]}}